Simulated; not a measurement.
{"formula": "La5Ge2C2", "space_group": "Pbam", "property": "optical response and colour of a metal", "method": {"name": "r²SCAN", "program": "dft", "known_error": "In our tests on 21 metals, its reflectance near 633 nm missed the measured one by 4 percentage points in the median, but by 19 to 28 in copper, TiN and AuAl₂, and in an earlier test by 38 in VN."}, "notes": ["The spectrum is that of independent particles, without local fields or spin–orbit coupling. The free electrons' damping isn't calculated, but taken as 0.1 eV. The transitions between bands are smeared by 0.1 eV, and their lifetimes, which would smooth peaks and dips, are left out.", "A reflectance is a flat surface's at normal incidence, and the colour is that of its mirror reflection in daylight. They and ε are means over polarisations. The film is free-standing and has that mean ε, and the sunlight is AM1.5G. The sphere is far smaller than the wavelength, and a value for a range is a mean over photon energy.", "These are the figures of the magnetic order that is given, and can change much with that order. The plasma energy and colour can be far off if the moments are false. r²SCAN misplaces the f levels of La, so the transitions from or to them are unreliable.", "The remaining notes are on the crystal's structure and ground state.", "r²SCAN can give a metal moments that are too large, or that the real one lacks, and can choose the wrong order."], "caution": "Some of these results are doubtful; see the notes after them.", "values": {"unscreened_plasma_energy_of_free_electrons_eV": null, "polarisation_of_plasmon_and_onset": "none, as they are those of the mean ε", "lowest_plasmon_eV": null, "interband_onset_eV": null, "reflectance_percent": {"450 nm": 48, "550 nm": 50, "633 nm": 49, "650 nm": 49}, "permittivity_at_633_nm": {"ε1": 5.7, "ε2": 20}, "interband_ε2": {"0.5 eV": 26, "0.75 eV": 25, "1 eV": 25, "1.25 eV": 22, "1.5 eV": 20, "2 eV": 20, "3 eV": 11, "5 eV": 7.6}, "colour_CIELAB": {"L*": 76, "a*": -1, "b*": 2, "C*": 2}, "sunlight_absorbed_by_an_opaque_piece_percent": 50, "daylight_through_a_10_nm_film_percent": 25, "width_of_hyperbolic_range_eV": 0.0, "absorption_of_a_small_sphere_in_water_um2_per_um3": {"400 to 700 nm": 16, "700 to 1350 nm": 4.9}, "mean_interband_ε2_from_800_to_2500_nm": 23}, "structure": {"cell": {"a": 8.242, "b": 12.995, "c": 4.321}, "sites": [["La", "2a", 0, 0, 0], ["La", "4g", 0.1768, 0.289, 0], ["La", "4h", 0.1648, 0.5623, 0.5], ["Ge", "4h", 0.0417, 0.8281, 0.5], ["C", "4g", 0.0422, 0.4542, 0]], "relaxed_in": "r²SCAN", "starting_structure": "a measured one from the Crystallography Open Database"}, "ground_state": {"method": "r²SCAN", "program": "dft", "energy_above_hull_meV_per_atom": 0, "magnetic_order": "antiferromagnetic"}, "notes_on_the_results": {"notes": ["In this method it is a semimetal, whose few free carriers depend on how the Fermi level is smeared. Their plasma energy comes out about 1.0 eV (1.1 along a, 0.9 along b and 1.1 along c), which is too rough to count as a value, and the plasmon gets none either.", "The mean ε₂ of the transitions between bands is already over 1 at 0.3 eV, the lowest energy that is looked at, so no onset is given.", "At 633 nm, depending on the polarisation, it reflects 53% along a, 51% along b and 44% along c, a contrast of 9 points.", "The absorption of a small sphere of it in water has no strong, clear peak between 0.5 and 5 eV, but rises to 60 μm² per μm³ by 5 eV. The sphere's plasmon needs ε₁ near −3.5 and a small ε₂.", "From 3.16 eV to 5.25 eV, ε₁ is negative for one polarisation and positive for another, and that is the widest of several such stretches. But to count as hyperbolic it has to be larger in size than ε₂ in both, and no such range is 0.05 eV wide. Within that stretch it comes nearest at 4.00 eV, where ε is −1.6 + 8.4i along a, −1.1 + 8.2i along b and 3.5 + 6.5i along c.", "The remaining notes are on the crystal's structure and ground state.", "Its volume ends 6% smaller and its cell's a ends 7% shorter than in the measured structure from which it began, which is beyond the usual error."]}, "run_times": {"this_property": ["r²SCAN single point with independent-particle optics (18 atoms, 210 k-points, 247 empty bands, spin-polarised): 4.1 h on 16 vCPUs (AMD EPYC)."]}}